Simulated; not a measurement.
{"formula": "CaHfPt2", "space_group": "P4/mmm", "property": "surface energy and work function", "of": {"face": "(1 0 2)", "termination": "Pt, with CaHf at 0.21 Å beneath it as cut"}, "method": {"name": "r²SCAN on a slab", "program": "dft", "known_error": "In our r²SCAN tests, work functions were 0.2 eV too low on average and up to 0.7 (37 faces of 16 crystals), and five elements' mean surface energies within 21% of measurement; compounds' are untested."}, "notes": ["The surface stress is rough: in our test on one face of a metal, it went from 0.8 to 1.9 N/m with the mesh and the thickness.", "The slab is bare and stoichiometric. A learned potential (PET-OMat) chose its cut and starting positions, from which r²SCAN relaxed it. A reconstruction may have been missed, and no other thickness was tried.", "The values leave out spin–orbit coupling."], "values": {"surface_energy_J_per_m2": 1.29, "work_function_eV": 3.56, "tensile_surface_stress_averaged_over_directions_N_per_m": 1.5, "outer_atoms_move_out_from_slab_middle_A": {"Pt": -0.36}}, "structure": {"cell": {"a": 3.339, "c": 7.18}, "sites": [["Ca", "1a", 0, 0, 0], ["Hf", "1b", 0, 0, 0.5], ["Pt", "2h", 0.5, 0.5, 0.2939]], "relaxed_in": "r²SCAN", "starting_structure": "a calculated one from the Open Quantum Materials Database", "slab": {"atoms": 24, "thickness_A": 14.7, "surface_cell": {"a": 3.34, "b": 9.81, "gamma": 90.0}}}, "ground_state": {"method": "r²SCAN", "program": "dft", "energy_above_hull_meV_per_atom": 11, "magnetic_order": "none"}, "notes_on_the_results": {"notes": ["The cut breaks 12.2 Ca–Pt (3.17 Å), 12.2 Hf–Pt (2.79 Å), 9.2 Pt–Pt (2.96 to 3.34 Å), 3.1 Ca–Ca (3.34 Å) and 3.1 Hf–Hf (3.34 Å) bonds per nm², for the two new faces together."]}, "run_times": {"this_property": ["The learned potential PET-OMat, first guess at the structure, which DFT may not use (4 atoms): 5 s on 4 vCPUs (AMD EPYC).", "The learned potential PET-OMat, screening and relaxations of candidate slabs, 3 runs (at most 112 atoms): from 26 s (1 face) to 87 s (14 faces) on 16 vCPUs, summing to 2.5 min.", "r²SCAN relaxation in a fixed cell, 3 runs (cell with vacuum): from 25 s (16 atoms, 64 k-points, 4 steps) to 62 s (40 atoms, 36 k-points, 4 steps) on 16 vCPUs, summing to 2.1 min.", "r²SCAN single point, 4 runs: from 19 s (16 atoms, 144 k-points, cell with vacuum) to 78 s (40 atoms, 72 k-points, cell with vacuum) on 16 vCPUs (AMD EPYC), summing to 2.6 min.", "r²SCAN single point, 2 runs: 53 s (8 atoms, 1,440 k-points) and 73 s (4 atoms, 2,754 k-points) on 4 vCPUs (Intel Xeon).", "Together these used 2.1 vCPU-hours.", "These runs were for 3 cuts of its faces together."]}}